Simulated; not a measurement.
{"material": "amorphous Ge₂Ta₂O₉ on GaN", "family": "amorphous insulators on GaN and silicon carbide", "design": {"channel": "GaN", "host": "Ge", "guest": "Ta", "share": 0.5, "nitrogen": 0}, "what": "one cell of amorphous Ge₂Ta₂O₉", "formula": "Ta16Ge16O72", "method": "Quenched from the melt with the learned potential PET-MAD, which also gave the vibrations, and relaxed with its cell in r²SCAN (our DFT code). The gap with vibrations is from one snapshot, so its difference from the gap at rest is noisy. A gap is at Γ. It passes over one filled level for every 20 anions, and up to as many empty ones that are spread over fewer than ten atoms. The optical permittivity is from r²SCAN in VASP.", "check_against_measurements": {"summary": "Barriers for holes were compared with 18 photoemission values from three groups, mostly of simple oxides on GaN. A change of insulator within one group's values was 0.63 eV off, against 1.03 eV for predicting no change, but among the metal oxides alone it was hardly better than predicting no change. Barriers for electrons failed the same check (1.6 eV off, no better than no change), and oxynitrides, the interface's own dipole and the other properties are unchecked.", "properties": {"barrier for holes": {"bar": "missed, with an error in a change of 0.63 eV, where 0.5 was allowed and predicting no change gives 1.03", "least_change_taken_as_resolved": "0.65 eV"}}, "failed": {"barrier for electrons": "an error in a change of 1.63 eV, against a bar of 0.50 and 1.60 for predicting no change"}}, "known_limit": "Against 12 measured cases on GaN and SiC, ten of this method's conduction edges were within about 0.8 eV, as often high as low. MgO's was about 3 eV too low, and that of an oxide of Al and Ti 1.5 eV too high. So a change in the barrier for electrons between insulators was no better than predicting none.", "caveats": ["By our own rule, a cell is partly crystallised if its cations' strongest Bragg peak is over half a perfect crystal's. Glassy ones have 0.15 to 0.4 of it, and some lie between.", "The hybrid's gaps of these glasses can miss those of real films by about 2 eV either way. Silica's is 9.9 eV against a measured 8.9 (Afanas'ev and Stesmans, 2000), and MgO's barriers on GaN are 2.3 eV for holes and 0.1 for electrons, against a measured 1.2 and 2.8 (Supardan and colleagues, 2019)."], "quench_ps": 14.4, "partly_crystallised": false, "density_g_cm3": 5.153, "optical_permittivity_zz": 3.171, "gap_ev": {"r2scan": 4.184, "hse06": 5.292, "dielectric_dependent_pbe0": 6.709, "dielectric_dependent_pbe0_with_vibrations": 6.407}, "cations": {"Ge": {"anions_around": 4.188, "median_bond_angstrom": 1.757}, "Ta": {"anions_around": 5.562, "median_bond_angstrom": 1.952}}, "largest_force_left_ev_angstrom": 0.034, "structure_from_learned_potential": {"lattice_angstrom": [[11.941, 0.0, 0.0], [0.0, 11.941, 0.0], [0.0, 0.0, 11.941]], "sites_fractional": [["Ge", 0.0478, 0.2787, 0.2678], ["Ge", 0.4316, 0.1854, 0.8475], ["O", 0.9338, 0.9818, 0.2068], ["O", 0.1137, 0.7083, 0.5188], ["O", 0.0639, 0.8554, 0.3455], ["O", 0.3747, 0.3322, 0.5002], ["O", 0.2841, 0.6964, 0.7409], ["Ta", 0.7998, 0.6269, 0.5352], ["O", 0.0113, 0.2547, 0.8892], ["O", 0.7307, 0.4721, 0.5707], ["Ge", 0.8376, 0.0306, 0.309], ["O", 0.1805, 0.0079, 0.2235], ["O", 0.1772, 0.3456, 0.2788], ["Ta", 0.7194, 0.1601, 0.8658], ["Ge", 0.0821, 0.8101, 0.9554], ["Ge", 0.3743, 0.4723, 0.4585], ["O", 0.3328, 0.9037, 0.0907], ["O", 0.0252, 0.2374, 0.13], ["O", 0.2993, 0.5573, 0.5593], ["O", 0.8955, 0.2701, 0.5075], ["O", 0.8276, 0.1733, 0.2689], ["Ge", 0.8593, 0.3887, 0.4273], ["Ta", 0.9528, 0.2684, 0.7494], ["O", 0.071, 0.4644, 0.1411], ["Ta", 0.7326, 0.2214, 0.1493], ["O", 0.78, 0.1553, 0.0136], ["O", 0.5501, 0.9696, 0.029], ["Ta", 0.9915, 0.1334, 0.501], ["O", 0.9388, 0.4193, 0.7259], ["O", 0.8156, 0.1893, 0.743], ["O", 0.3184, 0.5153, 0.3329], ["O", 0.4012, 0.8844, 0.8648], ["O", 0.2421, 0.1624, 0.5488], ["O", 0.0542, 0.6264, 0.3057], ["Ta", 0.3043, 0.5318, 0.7399], ["O", 0.6826, 0.6687, 0.6488], ["Ta", 0.6005, 0.9407, 0.187], ["Ta", 0.0501, 0.3618, 0.026], ["O", 0.0674, 0.4755, 0.9048], ["O", 0.7113, 0.9643, 0.3045], ["O", 0.3848, 0.171, 0.7109], ["O", 0.5689, 0.1335, 0.8438], ["Ta", 0.7454, 0.4488, 0.9685], ["Ta", 0.3174, 0.9435, 0.2759], ["O", 0.7615, 0.0022, 0.8565], ["O", 0.8816, 0.6391, 0.6932], ["O", 0.2293, 0.6033, 0.1586], ["Ta", 0.2974, 0.7307, 0.1051], ["O", 0.8911, 0.7414, 0.4666], ["O", 0.9067, 0.5192, 0.4783], ["O", 0.6914, 0.3659, 0.1056], ["O", 0.6382, 0.5564, 0.0287], ["O", 0.4529, 0.5343, 0.7069], ["Ge", 0.3197, 0.2651, 0.6188], ["O", 0.8778, 0.037, 0.4511], ["Ge", 0.2305, 0.0159, 0.5496], ["Ta", 0.1605, 0.507, 0.2756], ["O", 0.128, 0.4715, 0.4423], ["O", 0.7304, 0.7584, 0.8687], ["O", 0.3593, 0.0978, 0.9409], ["Ta", 0.7906, 0.8801, 0.9477], ["O", 0.9429, 0.3737, 0.3062], ["O", 0.6987, 0.6316, 0.4118], ["Ge", 0.5193, 0.5476, 0.1134], ["O", 0.2753, 0.9328, 0.6629], ["O", 0.5224, 0.4973, 0.4819], ["O", 0.5613, 0.8041, 0.2162], ["O", 0.7086, 0.3204, 0.8867], ["O", 0.4305, 0.3207, 0.8969], ["Ge", 0.1482, 0.5699, 0.5434], ["Ta", 0.5996, 0.471, 0.661], ["Ta", 0.271, 0.8426, 0.792], ["O", 0.3015, 0.9665, 0.4315], ["O", 0.2679, 0.3757, 0.7016], ["O", 0.6128, 0.1396, 0.174], ["O", 0.5493, 0.5309, 0.2544], ["O", 0.1032, 0.8205, 0.1068], ["O", 0.6682, 0.5166, 0.8057], ["O", 0.0583, 0.1693, 0.3667], ["O", 0.9431, 0.8713, 0.9642], ["O", 0.2126, 0.3337, 0.0112], ["O", 0.124, 0.5513, 0.6894], ["Ge", 0.4143, 0.9695, 0.9874], ["Ge", 0.0228, 0.7293, 0.4038], ["Ge", 0.7532, 0.6414, 0.7814], ["O", 0.5739, 0.3292, 0.6796], ["O", 0.3023, 0.7893, 0.2611], ["O", 0.2323, 0.75, 0.9573], ["O", 0.4367, 0.6673, 0.0791], ["O", 0.456, 0.0047, 0.2501], ["O", 0.8468, 0.5663, 0.8891], ["O", 0.0864, 0.0063, 0.5339], ["Ge", 0.3383, 0.3978, 0.9819], ["Ge", 0.0636, 0.9173, 0.2139], ["O", 0.7375, 0.8992, 0.0881], ["O", 0.7231, 0.3959, 0.3608], ["Ge", 0.6294, 0.5101, 0.3721], ["O", 0.8867, 0.4006, 0.0183], ["Ta", 0.9954, 0.5627, 0.8022], ["O", 0.0374, 0.6984, 0.8683], ["O", 0.309, 0.5147, 0.895], ["O", 0.1396, 0.9048, 0.8535], ["O", 0.4234, 0.4371, 0.093], ["O", 0.0404, 0.1888, 0.6497]]}, "structure_after_r2scan": {"lattice_angstrom": [[11.887, 0.317, 0.211], [0.317, 12.099, -0.222], [0.211, -0.222, 11.688]], "sites_fractional": [["Ge", 0.0532, 0.2779, 0.2722], ["Ge", 0.4446, 0.187, 0.8413], ["O", 0.9299, 0.9772, 0.2047], ["O", 0.1126, 0.7131, 0.5261], ["O", 0.0474, 0.8616, 0.3575], ["O", 0.3815, 0.3215, 0.4908], ["O", 0.2867, 0.6955, 0.7332], ["Ta", 0.8051, 0.6195, 0.5263], ["O", 0.0182, 0.2562, 0.8927], ["O", 0.735, 0.4523, 0.54], ["Ge", 0.8309, 0.0354, 0.3087], ["O", 0.1775, 0.0019, 0.2381], ["O", 0.1795, 0.3438, 0.2778], ["Ta", 0.7376, 0.1442, 0.8838], ["Ge", 0.0741, 0.8028, 0.9578], ["Ge", 0.3793, 0.4587, 0.4491], ["O", 0.3314, 0.9077, 0.0862], ["O", 0.0394, 0.2399, 0.128], ["O", 0.3065, 0.5536, 0.5527], ["O", 0.8764, 0.2638, 0.5086], ["O", 0.8263, 0.1757, 0.2724], ["Ge", 0.845, 0.3814, 0.4316], ["Ta", 0.9345, 0.2671, 0.7664], ["O", 0.0703, 0.468, 0.1459], ["Ta", 0.7206, 0.2464, 0.1766], ["O", 0.7769, 0.1672, 0.0396], ["O", 0.5442, 0.9837, 0.0297], ["Ta", 0.9839, 0.1326, 0.5037], ["O", 0.9363, 0.4159, 0.7319], ["O", 0.8382, 0.1375, 0.7573], ["O", 0.3285, 0.4995, 0.321], ["O", 0.3959, 0.8858, 0.8605], ["O", 0.2405, 0.1639, 0.5651], ["O", 0.0652, 0.6333, 0.3052], ["Ta", 0.3086, 0.5325, 0.7371], ["O", 0.6769, 0.6429, 0.645], ["Ta", 0.5765, 0.9839, 0.1951], ["Ta", 0.0585, 0.3614, 0.0272], ["O", 0.0699, 0.4719, 0.9041], ["O", 0.696, 0.9894, 0.3047], ["O", 0.4127, 0.1721, 0.6981], ["O", 0.5876, 0.1476, 0.8507], ["Ta", 0.7565, 0.4441, 0.9628], ["Ta", 0.3313, 0.9506, 0.2711], ["O", 0.7584, 0.9865, 0.8945], ["O", 0.8787, 0.6304, 0.6884], ["O", 0.2378, 0.5977, 0.1493], ["Ta", 0.2897, 0.7319, 0.1058], ["O", 0.8869, 0.7367, 0.4687], ["O", 0.9113, 0.5093, 0.4731], ["O", 0.6783, 0.3679, 0.0834], ["O", 0.6443, 0.5625, 0.0175], ["O", 0.4605, 0.523, 0.7022], ["Ge", 0.3303, 0.2617, 0.6161], ["O", 0.8752, 0.0356, 0.4503], ["Ge", 0.2331, 0.0192, 0.5536], ["Ta", 0.1681, 0.505, 0.2702], ["O", 0.1337, 0.4782, 0.4382], ["O", 0.714, 0.7518, 0.8648], ["O", 0.3644, 0.1044, 0.9296], ["Ta", 0.7721, 0.8559, 0.9692], ["O", 0.9349, 0.3653, 0.3067], ["O", 0.7043, 0.6174, 0.4016], ["Ge", 0.5212, 0.5567, 0.1016], ["O", 0.2662, 0.9328, 0.6672], ["O", 0.526, 0.4843, 0.4704], ["O", 0.4945, 0.8771, 0.2605], ["O", 0.7745, 0.3075, 0.8674], ["O", 0.4368, 0.3236, 0.8886], ["Ge", 0.1554, 0.5758, 0.5416], ["Ta", 0.609, 0.4595, 0.6516], ["Ta", 0.2645, 0.8402, 0.7944], ["O", 0.316, 0.9738, 0.4331], ["O", 0.2806, 0.3775, 0.7017], ["O", 0.6049, 0.1607, 0.1963], ["O", 0.5512, 0.5524, 0.2456], ["O", 0.1048, 0.8174, 0.1109], ["O", 0.6823, 0.4975, 0.7972], ["O", 0.059, 0.1722, 0.3716], ["O", 0.9249, 0.8396, 0.9871], ["O", 0.2227, 0.3408, 0.0109], ["O", 0.1291, 0.548, 0.6871], ["Ge", 0.4084, 0.9754, 0.9831], ["Ge", 0.0247, 0.7341, 0.4088], ["Ge", 0.7499, 0.6305, 0.7802], ["O", 0.5929, 0.3205, 0.6701], ["O", 0.2868, 0.7958, 0.2555], ["O", 0.231, 0.7517, 0.9508], ["O", 0.4407, 0.6795, 0.0772], ["O", 0.4233, 0.063, 0.2218], ["O", 0.8457, 0.5702, 0.8922], ["O", 0.0901, 0.0118, 0.5327], ["Ge", 0.3442, 0.4062, 0.9785], ["Ge", 0.065, 0.9171, 0.2238], ["O", 0.7022, 0.8775, 0.1101], ["O", 0.7172, 0.3822, 0.3279], ["Ge", 0.6285, 0.5061, 0.3563], ["O", 0.8914, 0.4119, 0.0308], ["Ta", 0.9965, 0.5559, 0.8016], ["O", 0.0397, 0.6906, 0.8665], ["O", 0.3105, 0.5221, 0.8957], ["O", 0.1225, 0.9003, 0.858], ["O", 0.4328, 0.4461, 0.0853], ["O", 0.0258, 0.1974, 0.6505]]}, "run_times": ["r²SCAN and HSE06 on the channel's crystal in our DFT code (4 atoms): 11 s on 16 vCPUs (Intel Xeon).", "melt, quench and vibrations of the glass with PET-MAD, 6 runs (104 atoms): 2,083 to 2,254 s each on 4 vCPUs (AMD EPYC).", "r²SCAN relaxation of the glass in our DFT code, 6 runs (104 atoms): 156 to 1,776 s each on 16 vCPUs (AMD EPYC, Intel Xeon).", "levels of the glass in our DFT code, once with HSE06 and twice with dielectric-dependent PBE0, 6 runs (104 atoms): 282 to 1,200 s each on 16 vCPUs (AMD EPYC, Intel Xeon).", "melt and quench of the insulator on the channel with PET-MAD, 10 runs (281 atoms): 874 to 1,726 s each on 16 vCPUs (AMD EPYC, Intel Xeon).", "r²SCAN relaxation of the stack in our DFT code, 10 runs (371 atoms): 359 to 743 s each on 16 vCPUs (AMD EPYC, Intel Xeon)."]}